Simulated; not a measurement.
{"material": "amorphous P₀.₉Mg₀.₁O₂.₃₅ on GaN", "family": "amorphous insulators on GaN and silicon carbide", "design": {"channel": "GaN", "host": "P", "guest": "Mg", "share": 0.1, "nitrogen": 0}, "what": "one periodic stack of amorphous P₀.₉Mg₀.₁O₂.₃₅ and GaN(0001), with two interfaces", "formula": "Ga120Mg3H18N120O87P30", "method": "Quenched from the melt with the learned potential PET-MAD, and partly relaxed in r²SCAN with the channel's inner planes held. The barriers use this stack's line-up, HSE06 edges for the channel, and dielectric-dependent PBE0 edges for the vibrating glass. The channel is two mirrored halves, whose backs are capped with hydrogen and face each other across a gap.", "check_against_measurements": {"summary": "Barriers for holes were compared with 18 photoemission values from three groups, mostly of simple oxides on GaN. A change of insulator within one group's values was 0.63 eV off, against 1.03 eV for predicting no change, but among the metal oxides alone it was hardly better than predicting no change. Barriers for electrons failed the same check (1.6 eV off, no better than no change), and oxynitrides, the interface's own dipole and the other properties are unchecked.", "properties": {"barrier for holes": {"bar": "missed, with an error in a change of 0.63 eV, where 0.5 was allowed and predicting no change gives 1.03", "least_change_taken_as_resolved": "0.65 eV"}}, "failed": {"barrier for electrons": "an error in a change of 1.63 eV, against a bar of 0.50 and 1.60 for predicting no change"}}, "known_limit": "Against 12 measured cases on GaN and SiC, ten of this method's conduction edges were within about 0.8 eV, as often high as low. MgO's was about 3 eV too low, and that of an oxide of Al and Ti 1.5 eV too high. So a change in the barrier for electrons between insulators was no better than predicting none.", "caveats": ["By our own rule, a cell is partly crystallised if its cations' strongest Bragg peak is over half a perfect crystal's. Glassy ones have 0.15 to 0.4 of it, and some lie between.", "The hybrid's gaps of these glasses can miss those of real films by about 2 eV either way. Silica's is 9.9 eV against a measured 8.9 (Afanas'ev and Stesmans, 2000), and MgO's barriers on GaN are 2.3 eV for holes and 0.1 for electrons, against a measured 1.2 and 2.8 (Supardan and colleagues, 2019)."], "quench_ps": 13.8, "partly_crystallised": false, "strongest_bragg_peak_of_the_cations": 0.241, "barriers_ev": {"electrons": null, "holes": null}, "r2scan_gap_at_one_k_point_ev": 0.094, "largest_force_left_ev_angstrom": 0.194, "structure_from_learned_potential": {"lattice_angstrom": [[9.567, 5.524, 0.0], [-9.567, 5.524, 0.0], [0.0, 0.0, 49.927]], "sites_fractional": [["Ga", 0.0082, 0.5045, 0.5629], ["Ga", 0.1714, 0.8316, 0.5619], ["Ga", 0.003, 0.0023, 0.5584], ["Ga", 0.1741, 0.3354, 0.5606], ["Ga", 0.3364, 0.669, 0.5604], ["Ga", 0.3337, 0.1639, 0.5629], ["Ga", 0.5065, 0.5032, 0.562], ["Ga", 0.6726, 0.838, 0.5614], ["Ga", 0.5051, 0.0029, 0.5608], ["Ga", 0.6693, 0.3312, 0.56], ["Ga", 0.8359, 0.6678, 0.5613], ["Ga", 0.8346, 0.168, 0.5607], ["N", 0.1693, 0.6668, 0.5477], ["N", 0.3357, 0.9996, 0.5495], ["N", 0.1721, 0.1677, 0.5482], ["N", 0.341, 0.5041, 0.5491], ["N", 0.5048, 0.8353, 0.5494], ["N", 0.5, 0.3326, 0.5502], ["N", 0.6707, 0.6702, 0.5489], ["N", 0.8361, 0.0032, 0.5482], ["N", 0.6698, 0.1671, 0.5468], ["N", 0.8386, 0.5012, 0.55], ["N", 0.0041, 0.8332, 0.5497], ["N", 0.0052, 0.3358, 0.5503], ["Ga", 0.1666, 0.6666, 0.5094], ["Ga", 0.3336, 1.0, 0.51], ["Ga", 0.1683, 0.1672, 0.5093], ["Ga", 0.3348, 0.501, 0.5097], ["Ga", 0.5008, 0.8338, 0.5098], ["Ga", 0.4993, 0.3328, 0.5102], ["Ga", 0.667, 0.6672, 0.5097], ["Ga", 0.8329, 0.0004, 0.5092], ["Ga", 0.6669, 0.1664, 0.5088], ["Ga", 0.8347, 0.5002, 0.5101], ["Ga", 0.0008, 0.8327, 0.5098], ["Ga", 0.0006, 0.334, 0.5102], ["N", 0.0, 0.5, 0.4971], ["N", 0.1667, 0.8333, 0.4971], ["N", 0.0, 0.0, 0.4971], ["N", 0.1667, 0.3333, 0.4971], ["N", 0.3333, 0.6667, 0.4971], ["N", 0.3333, 0.1667, 0.4971], ["N", 0.5, 0.5, 0.4971], ["N", 0.6667, 0.8333, 0.4971], ["N", 0.5, 0.0, 0.4971], ["N", 0.6667, 0.3333, 0.4971], ["N", 0.8333, 0.6667, 0.4971], ["N", 0.8333, 0.1667, 0.4971], ["Ga", 0.0, 0.5, 0.4579], ["Ga", 0.1667, 0.8333, 0.4579], ["Ga", 0.0, 0.0, 0.4579], ["Ga", 0.1667, 0.3333, 0.4579], ["Ga", 0.3333, 0.6667, 0.4579], ["Ga", 0.3333, 0.1667, 0.4579], ["Ga", 0.5, 0.5, 0.4579], ["Ga", 0.6667, 0.8333, 0.4579], ["Ga", 0.5, 0.0, 0.4579], ["Ga", 0.6667, 0.3333, 0.4579], ["Ga", 0.8333, 0.6667, 0.4579], ["Ga", 0.8333, 0.1667, 0.4579], ["N", 0.1667, 0.6667, 0.4451], ["N", 0.3333, 1.0, 0.4451], ["N", 0.1667, 0.1667, 0.4451], ["N", 0.3333, 0.5, 0.4451], ["N", 0.5, 0.8333, 0.4451], ["N", 0.5, 0.3333, 0.4451], ["N", 0.6667, 0.6667, 0.4451], ["N", 0.8333, 1.0, 0.4451], ["N", 0.6667, 0.1667, 0.4451], ["N", 0.8333, 0.5, 0.4451], ["N", 0.0, 0.8333, 0.4451], ["N", 1.0, 0.3333, 0.4451], ["Ga", 0.1667, 0.6667, 0.4059], ["Ga", 0.3333, 1.0, 0.4059], ["Ga", 0.1667, 0.1667, 0.4059], ["Ga", 0.3333, 0.5, 0.4059], ["Ga", 0.5, 0.8333, 0.4059], ["Ga", 0.5, 0.3333, 0.4059], ["Ga", 0.6667, 0.6667, 0.4059], ["Ga", 0.8333, 1.0, 0.4059], ["Ga", 0.6667, 0.1667, 0.4059], ["Ga", 0.8333, 0.5, 0.4059], ["Ga", 0.0, 0.8333, 0.4059], ["Ga", 1.0, 0.3333, 0.4059], ["N", 0.0, 0.5, 0.3931], ["N", 0.1667, 0.8333, 0.3931], ["N", 0.0, 0.0, 0.3931], ["N", 0.1667, 0.3333, 0.3931], ["N", 0.3333, 0.6667, 0.3931], ["N", 0.3333, 0.1667, 0.3931], ["N", 0.5, 0.5, 0.3931], ["N", 0.6667, 0.8333, 0.3931], ["N", 0.5, 0.0, 0.3931], ["N", 0.6667, 0.3333, 0.3931], ["N", 0.8333, 0.6667, 0.3931], ["N", 0.8333, 0.1667, 0.3931], ["Ga", 0.0, 0.5, 0.3539], ["Ga", 0.1667, 0.8333, 0.3539], ["Ga", 0.0, 0.0, 0.3539], ["Ga", 0.1667, 0.3333, 0.3539], ["Ga", 0.3333, 0.6667, 0.3539], ["Ga", 0.3333, 0.1667, 0.3539], ["Ga", 0.5, 0.5, 0.3539], ["Ga", 0.6667, 0.8333, 0.3539], ["Ga", 0.5, 0.0, 0.3539], ["Ga", 0.6667, 0.3333, 0.3539], ["Ga", 0.8333, 0.6667, 0.3539], ["Ga", 0.8333, 0.1667, 0.3539], ["N", 0.1667, 0.6667, 0.3411], ["N", 0.3333, 1.0, 0.3411], ["N", 0.1667, 0.1667, 0.3411], ["N", 0.3333, 0.5, 0.3411], ["N", 0.5, 0.8333, 0.3411], ["N", 0.5, 0.3333, 0.3411], ["N", 0.6667, 0.6667, 0.3411], ["N", 0.8333, 1.0, 0.3411], ["N", 0.6667, 0.1667, 0.3411], ["N", 0.8333, 0.5, 0.3411], ["N", 0.0, 0.8333, 0.3411], ["N", 1.0, 0.3333, 0.3411], ["H", 0.3333, 1.0, 0.3206], ["H", 0.1667, 0.1667, 0.3206], ["H", 0.3333, 0.5, 0.3206], ["H", 0.5, 0.8333, 0.3206], ["H", 0.6667, 0.6667, 0.3206], ["H", 0.6667, 0.1667, 0.3206], ["H", 0.8333, 0.5, 0.3206], ["H", 0.0, 0.8333, 0.3206], ["H", 1.0, 0.3333, 0.3206], ["Ga", 0.9976, 0.4948, 0.0001], ["Ga", 0.1615, 0.8258, 0.0015], ["Ga", 0.0068, 0.0013, 0.9999], ["Ga", 0.1746, 0.3358, 0.0009], ["Ga", 0.3362, 0.6713, 0.0008], ["Ga", 0.3302, 0.1648, 0.9987], ["Ga", 0.4966, 0.5058, 0.9999], ["Ga", 0.6702, 0.8379, 0.0009], ["Ga", 0.5045, 0.0004, 0.999], ["Ga", 0.6645, 0.3357, 0.9998], ["Ga", 0.8326, 0.6674, 0.9995], ["Ga", 0.8357, 0.1683, 0.0024], ["N", 0.1639, 0.6606, 0.0133], ["N", 0.3337, 0.9959, 0.0109], ["N", 0.1685, 0.1668, 0.0134], ["N", 0.3325, 0.5054, 0.0143], ["N", 0.5034, 0.8363, 0.0133], ["N", 0.4959, 0.3349, 0.0115], ["N", 0.6672, 0.6691, 0.0123], ["N", 0.8403, 0.0029, 0.013], ["N", 0.6675, 0.1703, 0.0128], ["N", 0.8332, 0.5012, 0.0121], ["N", 0.9975, 0.8314, 0.0133], ["N", 0.0044, 0.3321, 0.0129], ["Ga", 0.1664, 0.6653, 0.0523], ["Ga", 0.3338, 0.9998, 0.0514], ["Ga", 0.1669, 0.1665, 0.0521], ["Ga", 0.3333, 0.5009, 0.0526], ["Ga", 0.5004, 0.8338, 0.0522], ["Ga", 0.4989, 0.3335, 0.0514], ["Ga", 0.6667, 0.6668, 0.0518], ["Ga", 0.8349, 0.0002, 0.0522], ["Ga", 0.6663, 0.1672, 0.0521], ["Ga", 0.8334, 0.5005, 0.0517], ["Ga", 0.9991, 0.833, 0.0522], ["Ga", 0.0014, 0.3335, 0.0523], ["N", 0.0, 0.5, 0.0648], ["N", 0.1667, 0.8333, 0.0648], ["N", 0.0, 0.0, 0.0648], ["N", 0.1667, 0.3333, 0.0648], ["N", 0.3333, 0.6667, 0.0648], ["N", 0.3333, 0.1667, 0.0648], ["N", 0.5, 0.5, 0.0648], ["N", 0.6667, 0.8333, 0.0648], ["N", 0.5, 0.0, 0.0648], ["N", 0.6667, 0.3333, 0.0648], ["N", 0.8333, 0.6667, 0.0648], ["N", 0.8333, 0.1667, 0.0648], ["Ga", 0.0, 0.5, 0.104], ["Ga", 0.1667, 0.8333, 0.104], ["Ga", 0.0, 0.0, 0.104], ["Ga", 0.1667, 0.3333, 0.104], ["Ga", 0.3333, 0.6667, 0.104], ["Ga", 0.3333, 0.1667, 0.104], ["Ga", 0.5, 0.5, 0.104], ["Ga", 0.6667, 0.8333, 0.104], ["Ga", 0.5, 0.0, 0.104], ["Ga", 0.6667, 0.3333, 0.104], ["Ga", 0.8333, 0.6667, 0.104], ["Ga", 0.8333, 0.1667, 0.104], ["N", 0.1667, 0.6667, 0.1169], ["N", 0.3333, 1.0, 0.1169], ["N", 0.1667, 0.1667, 0.1169], ["N", 0.3333, 0.5, 0.1169], ["N", 0.5, 0.8333, 0.1169], ["N", 0.5, 0.3333, 0.1169], ["N", 0.6667, 0.6667, 0.1169], ["N", 0.8333, 1.0, 0.1169], ["N", 0.6667, 0.1667, 0.1169], ["N", 0.8333, 0.5, 0.1169], ["N", 0.0, 0.8333, 0.1169], ["N", 1.0, 0.3333, 0.1169], ["Ga", 0.1667, 0.6667, 0.1561], ["Ga", 0.3333, 1.0, 0.1561], ["Ga", 0.1667, 0.1667, 0.1561], ["Ga", 0.3333, 0.5, 0.1561], ["Ga", 0.5, 0.8333, 0.1561], ["Ga", 0.5, 0.3333, 0.1561], ["Ga", 0.6667, 0.6667, 0.1561], ["Ga", 0.8333, 1.0, 0.1561], ["Ga", 0.6667, 0.1667, 0.1561], ["Ga", 0.8333, 0.5, 0.1561], ["Ga", 0.0, 0.8333, 0.1561], ["Ga", 1.0, 0.3333, 0.1561], ["N", 0.0, 0.5, 0.1689], ["N", 0.1667, 0.8333, 0.1689], ["N", 0.0, 0.0, 0.1689], ["N", 0.1667, 0.3333, 0.1689], ["N", 0.3333, 0.6667, 0.1689], ["N", 0.3333, 0.1667, 0.1689], ["N", 0.5, 0.5, 0.1689], ["N", 0.6667, 0.8333, 0.1689], ["N", 0.5, 0.0, 0.1689], ["N", 0.6667, 0.3333, 0.1689], ["N", 0.8333, 0.6667, 0.1689], ["N", 0.8333, 0.1667, 0.1689], ["Ga", 0.0, 0.5, 0.2081], ["Ga", 0.1667, 0.8333, 0.2081], ["Ga", 0.0, 0.0, 0.2081], ["Ga", 0.1667, 0.3333, 0.2081], ["Ga", 0.3333, 0.6667, 0.2081], ["Ga", 0.3333, 0.1667, 0.2081], ["Ga", 0.5, 0.5, 0.2081], ["Ga", 0.6667, 0.8333, 0.2081], ["Ga", 0.5, 0.0, 0.2081], ["Ga", 0.6667, 0.3333, 0.2081], ["Ga", 0.8333, 0.6667, 0.2081], ["Ga", 0.8333, 0.1667, 0.2081], ["N", 0.1667, 0.6667, 0.2209], ["N", 0.3333, 1.0, 0.2209], ["N", 0.1667, 0.1667, 0.2209], ["N", 0.3333, 0.5, 0.2209], ["N", 0.5, 0.8333, 0.2209], ["N", 0.5, 0.3333, 0.2209], ["N", 0.6667, 0.6667, 0.2209], ["N", 0.8333, 1.0, 0.2209], ["N", 0.6667, 0.1667, 0.2209], ["N", 0.8333, 0.5, 0.2209], ["N", 0.0, 0.8333, 0.2209], ["N", 1.0, 0.3333, 0.2209], ["H", 0.3333, 1.0, 0.2413], ["H", 0.1667, 0.1667, 0.2413], ["H", 0.3333, 0.5, 0.2413], ["H", 0.5, 0.8333, 0.2413], ["H", 0.6667, 0.6667, 0.2413], ["H", 0.6667, 0.1667, 0.2413], ["H", 0.8333, 0.5, 0.2413], ["H", 0.0, 0.8333, 0.2413], ["H", 1.0, 0.3333, 0.2413], ["O", 0.3207, 0.6798, 0.5972], ["P", 0.7084, 0.8553, 0.6286], ["O", 0.3174, 0.1443, 0.7641], ["O", 0.6986, 0.0096, 0.9219], ["O", 0.8164, 0.3949, 0.6614], ["O", 0.6463, 0.8658, 0.8642], ["O", 0.4649, 0.5541, 0.9658], ["O", 0.0564, 0.5381, 0.5998], ["O", 0.3158, 0.9017, 0.7485], ["O", 0.8071, 0.1725, 0.5976], ["O", 0.4989, 0.8537, 0.7702], ["O", 0.9603, 0.7036, 0.9238], ["O", 0.2022, 0.2213, 0.7313], ["P", 0.0938, 0.1693, 0.7074], ["O", 0.1324, 0.0194, 0.6351], ["P", 0.9892, 0.9971, 0.8254], ["O", 0.5188, 0.0556, 0.7982], ["O", 0.316, 0.2758, 0.6354], ["P", 0.405, 0.8411, 0.7459], ["O", 0.8186, 0.6614, 0.5987], ["O", 0.1569, 0.1292, 0.921], ["O", 0.8352, 0.6252, 0.6721], ["O", 0.5625, 0.3676, 0.7842], ["O", 0.6475, 0.3503, 0.9635], ["P", 0.2175, 0.335, 0.6255], ["P", 0.4777, 0.9045, 0.8011], ["P", 0.6718, 0.1687, 0.607], ["O", 0.7586, 0.7165, 0.7928], ["O", 0.062, 0.2003, 0.6301], ["O", 0.9545, 0.431, 0.9647], ["O", 0.9542, 0.1329, 0.7157], ["P", 0.656, 0.3397, 0.9331], ["P", 0.7601, 0.2249, 0.6648], ["O", 0.9326, 0.6895, 0.7758], ["P", 0.2057, 0.1979, 0.8354], ["O", 0.0805, 0.7376, 0.9681], ["O", 0.3816, 0.0994, 0.6488], ["P", 0.9719, 0.7364, 0.6936], ["O", 0.5079, 0.8886, 0.7192], ["P", 0.189, 0.6741, 0.609], ["O", 0.3304, 0.6822, 0.733], ["P", 0.7972, 0.655, 0.9324], ["O", 0.5365, 0.2429, 0.9176], ["P", 0.2975, 0.1269, 0.6297], ["O", 0.2238, 0.319, 0.8499], ["O", 0.2337, 0.3365, 0.5949], ["O", 0.5577, 0.0214, 0.9625], ["P", 0.3403, 0.2099, 0.7375], ["O", 0.4415, 0.7681, 0.9184], ["P", 0.8061, 0.7072, 0.7617], ["O", 0.4638, 0.3673, 0.7382], ["P", 0.3427, 0.4478, 0.9469], ["O", 0.3635, 0.1428, 0.7136], ["O", 0.8781, 0.2031, 0.6621], ["P", 0.8933, 0.7173, 0.8051], ["O", 0.6, 0.3923, 0.6798], ["O", 0.6894, 0.4835, 0.6345], ["O", 0.5426, 0.0342, 0.5972], ["O", 0.3407, 0.7436, 0.966], ["Mg", 0.4377, 0.1744, 0.7953], ["O", 0.2636, 0.5345, 0.9375], ["O", 0.7214, 0.5002, 0.9225], ["O", 0.6697, 0.2989, 0.5962], ["P", 0.5387, 0.459, 0.7652], ["P", 0.6816, 0.0115, 0.9512], ["O", 0.65, 0.169, 0.6858], ["P", 0.172, 0.0642, 0.9448], ["O", 0.8457, 0.8278, 0.7449], ["O", 0.6958, 0.8959, 0.9652], ["O", 0.0022, 0.8846, 0.8089], ["O", 0.1074, 0.5171, 0.6798], ["O", 0.7865, 0.3153, 0.9275], ["P", 0.4204, 0.7361, 0.7057], ["O", 0.7048, 0.8582, 0.598], ["O", 0.8347, 0.9378, 0.8303], ["O", 0.4736, 0.5411, 0.7728], ["O", 0.3249, 0.7621, 0.6841], ["P", 0.7009, 0.964, 0.8407], ["O", 0.0018, 0.0186, 0.5949], ["O", 0.7973, 0.6629, 0.9627], ["O", 0.9577, 0.6547, 0.7175], ["O", 0.1771, 0.8003, 0.5986], ["O", 0.0747, 0.1405, 0.8112], ["Mg", 0.6348, 0.8308, 0.9019], ["O", 0.6045, 0.8934, 0.8151], ["O", 0.7483, 0.7378, 0.9175], ["O", 0.9794, 0.8714, 0.69], ["P", 0.6859, 0.5919, 0.6156], ["O", 0.7548, 0.1134, 0.843], ["P", 0.9088, 0.3155, 0.9435], ["O", 0.2441, 0.4604, 0.6392], ["O", 0.0985, 0.7472, 0.6738], ["O", 0.1583, 0.1817, 0.6812], ["O", 0.5533, 0.5201, 0.5989], ["O", 0.188, 0.7051, 0.9259], ["P", 0.7333, 0.4736, 0.6655], ["O", 0.2277, 0.338, 0.9657], ["O", 0.0089, 0.3024, 0.9271], ["O", 0.1878, 0.9263, 0.9331], ["P", 0.1037, 0.7706, 0.9386], ["O", 0.3412, 0.8033, 0.8118], ["O", 0.6934, 0.5609, 0.7513], ["P", 0.0141, 0.0452, 0.6243], ["O", 0.3179, 0.1771, 0.8239], ["O", 0.6625, 0.1735, 0.6373], ["Mg", 0.4828, 0.1846, 0.6842], ["O", 0.3924, 0.4061, 0.9238], ["O", 0.8747, 0.9473, 0.6379], ["P", 0.1754, 0.6615, 0.6715], ["O", 0.0874, 0.0412, 0.8503], ["O", 0.042, 0.9897, 0.9639], ["O", 0.4864, 0.6632, 0.6943], ["O", 0.8188, 0.164, 0.9628], ["O", 0.32, 0.1197, 0.5997], ["O", 0.3053, 0.1324, 0.9625], ["O", 0.6823, 0.7012, 0.6351], ["P", 0.3221, 0.6939, 0.9368], ["O", 0.624, 0.894, 0.6444], ["O", 0.2113, 0.6904, 0.6394], ["O", 0.886, 0.6383, 0.8287]]}, "structure_after_r2scan": {"lattice_angstrom": [[9.567, 5.524, 0.0], [-9.567, 5.524, 0.0], [0.0, 0.0, 49.927]], "sites_fractional": [["Ga", 0.0057, 0.5049, 0.5633], ["Ga", 0.1686, 0.8319, 0.5622], ["Ga", 0.0008, 0.0033, 0.5594], ["Ga", 0.1704, 0.335, 0.5611], ["Ga", 0.3335, 0.6696, 0.5614], ["Ga", 0.3321, 0.1646, 0.5638], ["Ga", 0.5029, 0.503, 0.562], ["Ga", 0.6704, 0.8379, 0.5613], ["Ga", 0.5033, 0.0039, 0.5613], ["Ga", 0.6681, 0.3322, 0.5603], ["Ga", 0.8313, 0.6665, 0.5625], ["Ga", 0.8318, 0.1681, 0.5615], ["N", 0.1673, 0.6675, 0.5478], ["N", 0.3336, 0.0003, 0.5498], ["N", 0.1707, 0.168, 0.5486], ["N", 0.3375, 0.5041, 0.5494], ["N", 0.5023, 0.8356, 0.5496], ["N", 0.4984, 0.3329, 0.5503], ["N", 0.6683, 0.6697, 0.5489], ["N", 0.8345, 0.0041, 0.5483], ["N", 0.6682, 0.1677, 0.547], ["N", 0.837, 0.5025, 0.5501], ["N", 0.0001, 0.8329, 0.5503], ["N", 0.0021, 0.3357, 0.5504], ["Ga", 0.1665, 0.6666, 0.5096], ["Ga", 0.3333, 0.0001, 0.5104], ["Ga", 0.1682, 0.1672, 0.5098], ["Ga", 0.3343, 0.5011, 0.5101], ["Ga", 0.5003, 0.8337, 0.5102], ["Ga", 0.499, 0.3326, 0.5105], ["Ga", 0.667, 0.6671, 0.5099], ["Ga", 0.833, 0.0008, 0.5095], ["Ga", 0.6668, 0.1664, 0.509], ["Ga", 0.8346, 0.5006, 0.5104], ["Ga", 0.0001, 0.8324, 0.5103], ["Ga", 0.0001, 0.334, 0.5105], ["N", 0.0, 0.5, 0.4971], ["N", 0.1667, 0.8333, 0.4971], ["N", 0.0, 0.0, 0.4971], ["N", 0.1667, 0.3333, 0.4971], ["N", 0.3333, 0.6667, 0.4971], ["N", 0.3333, 0.1667, 0.4971], ["N", 0.5, 0.5, 0.4971], ["N", 0.6667, 0.8333, 0.4971], ["N", 0.5, 0.0, 0.4971], ["N", 0.6667, 0.3333, 0.4971], ["N", 0.8333, 0.6667, 0.4971], ["N", 0.8333, 0.1667, 0.4971], ["Ga", 0.0, 0.5, 0.4579], ["Ga", 0.1667, 0.8333, 0.4579], ["Ga", 0.0, 0.0, 0.4579], ["Ga", 0.1667, 0.3333, 0.4579], ["Ga", 0.3333, 0.6667, 0.4579], ["Ga", 0.3333, 0.1667, 0.4579], ["Ga", 0.5, 0.5, 0.4579], ["Ga", 0.6667, 0.8333, 0.4579], ["Ga", 0.5, 0.0, 0.4579], ["Ga", 0.6667, 0.3333, 0.4579], ["Ga", 0.8333, 0.6667, 0.4579], ["Ga", 0.8333, 0.1667, 0.4579], ["N", 0.1667, 0.6667, 0.4451], ["N", 0.3333, 1.0, 0.4451], ["N", 0.1667, 0.1667, 0.4451], ["N", 0.3333, 0.5, 0.4451], ["N", 0.5, 0.8333, 0.4451], ["N", 0.5, 0.3333, 0.4451], ["N", 0.6667, 0.6667, 0.4451], ["N", 0.8333, 1.0, 0.4451], ["N", 0.6667, 0.1667, 0.4451], ["N", 0.8333, 0.5, 0.4451], ["N", 0.0, 0.8333, 0.4451], ["N", 1.0, 0.3333, 0.4451], ["Ga", 0.1667, 0.6667, 0.4059], ["Ga", 0.3333, 1.0, 0.4059], ["Ga", 0.1667, 0.1667, 0.4059], ["Ga", 0.3333, 0.5, 0.4059], ["Ga", 0.5, 0.8333, 0.4059], ["Ga", 0.5, 0.3333, 0.4059], ["Ga", 0.6667, 0.6667, 0.4059], ["Ga", 0.8333, 1.0, 0.4059], ["Ga", 0.6667, 0.1667, 0.4059], ["Ga", 0.8333, 0.5, 0.4059], ["Ga", 0.0, 0.8333, 0.4059], ["Ga", 1.0, 0.3333, 0.4059], ["N", 0.0, 0.5, 0.3931], ["N", 0.1667, 0.8333, 0.3931], ["N", 0.0, 0.0, 0.3931], ["N", 0.1667, 0.3333, 0.3931], ["N", 0.3333, 0.6667, 0.3931], ["N", 0.3333, 0.1667, 0.3931], ["N", 0.5, 0.5, 0.3931], ["N", 0.6667, 0.8333, 0.3931], ["N", 0.5, 0.0, 0.3931], ["N", 0.6667, 0.3333, 0.3931], ["N", 0.8333, 0.6667, 0.3931], ["N", 0.8333, 0.1667, 0.3931], ["Ga", 0.0, 0.5, 0.3539], ["Ga", 0.1667, 0.8333, 0.3539], ["Ga", 0.0, 0.0, 0.3539], ["Ga", 0.1667, 0.3333, 0.3539], ["Ga", 0.3333, 0.6667, 0.3539], ["Ga", 0.3333, 0.1667, 0.3539], ["Ga", 0.5, 0.5, 0.3539], ["Ga", 0.6667, 0.8333, 0.3539], ["Ga", 0.5, 0.0, 0.3539], ["Ga", 0.6667, 0.3333, 0.3539], ["Ga", 0.8333, 0.6667, 0.3539], ["Ga", 0.8333, 0.1667, 0.3539], ["N", 0.1667, 0.6667, 0.3411], ["N", 0.3333, 1.0, 0.3411], ["N", 0.1667, 0.1667, 0.3411], ["N", 0.3333, 0.5, 0.3411], ["N", 0.5, 0.8333, 0.3411], ["N", 0.5, 0.3333, 0.3411], ["N", 0.6667, 0.6667, 0.3411], ["N", 0.8333, 1.0, 0.3411], ["N", 0.6667, 0.1667, 0.3411], ["N", 0.8333, 0.5, 0.3411], ["N", 0.0, 0.8333, 0.3411], ["N", 1.0, 0.3333, 0.3411], ["H", 0.3333, 1.0, 0.3206], ["H", 0.1667, 0.1667, 0.3206], ["H", 0.3333, 0.5, 0.3206], ["H", 0.5, 0.8333, 0.3206], ["H", 0.6667, 0.6667, 0.3206], ["H", 0.6667, 0.1667, 0.3206], ["H", 0.8333, 0.5, 0.3206], ["H", 0.0, 0.8333, 0.3206], ["H", 1.0, 0.3333, 0.3206], ["Ga", 0.9969, 0.4948, 0.9998], ["Ga", 0.1612, 0.8255, 0.0012], ["Ga", 0.0056, 0.0004, 0.9998], ["Ga", 0.1739, 0.3353, 0.0009], ["Ga", 0.3355, 0.6709, 0.0008], ["Ga", 0.3289, 0.1639, 0.9985], ["Ga", 0.4959, 0.5052, 0.9996], ["Ga", 0.6692, 0.8373, 0.0008], ["Ga", 0.5034, 0.9999, 0.9989], ["Ga", 0.664, 0.3353, 0.9998], ["Ga", 0.8323, 0.6671, 0.9993], ["Ga", 0.8349, 0.168, 0.002], ["N", 0.1633, 0.6603, 0.0133], ["N", 0.3333, 0.9957, 0.0112], ["N", 0.1677, 0.1661, 0.0135], ["N", 0.3321, 0.5051, 0.0143], ["N", 0.5026, 0.8361, 0.0134], ["N", 0.4949, 0.3343, 0.0115], ["N", 0.6666, 0.6687, 0.0123], ["N", 0.8396, 0.003, 0.013], ["N", 0.6671, 0.1698, 0.0128], ["N", 0.8328, 0.5009, 0.0122], ["N", 0.9973, 0.8308, 0.0133], ["N", 0.0034, 0.3318, 0.0128], ["Ga", 0.1662, 0.6653, 0.0521], ["Ga", 0.3337, 0.9996, 0.0513], ["Ga", 0.1668, 0.1664, 0.0521], ["Ga", 0.3332, 0.5009, 0.0525], ["Ga", 0.5003, 0.8338, 0.0521], ["Ga", 0.4986, 0.3334, 0.0512], ["Ga", 0.6666, 0.6668, 0.0517], ["Ga", 0.8349, 0.0003, 0.0521], ["Ga", 0.6662, 0.1671, 0.052], ["Ga", 0.8334, 0.5006, 0.0516], ["Ga", 0.999, 0.8329, 0.0521], ["Ga", 0.0013, 0.3335, 0.0521], ["N", 0.0, 0.5, 0.0648], ["N", 0.1667, 0.8333, 0.0648], ["N", 0.0, 0.0, 0.0648], ["N", 0.1667, 0.3333, 0.0648], ["N", 0.3333, 0.6667, 0.0648], ["N", 0.3333, 0.1667, 0.0648], ["N", 0.5, 0.5, 0.0648], ["N", 0.6667, 0.8333, 0.0648], ["N", 0.5, 0.0, 0.0648], ["N", 0.6667, 0.3333, 0.0648], ["N", 0.8333, 0.6667, 0.0648], ["N", 0.8333, 0.1667, 0.0648], ["Ga", 0.0, 0.5, 0.104], ["Ga", 0.1667, 0.8333, 0.104], ["Ga", 0.0, 0.0, 0.104], ["Ga", 0.1667, 0.3333, 0.104], ["Ga", 0.3333, 0.6667, 0.104], ["Ga", 0.3333, 0.1667, 0.104], ["Ga", 0.5, 0.5, 0.104], ["Ga", 0.6667, 0.8333, 0.104], ["Ga", 0.5, 0.0, 0.104], ["Ga", 0.6667, 0.3333, 0.104], ["Ga", 0.8333, 0.6667, 0.104], ["Ga", 0.8333, 0.1667, 0.104], ["N", 0.1667, 0.6667, 0.1169], ["N", 0.3333, 1.0, 0.1169], ["N", 0.1667, 0.1667, 0.1169], ["N", 0.3333, 0.5, 0.1169], ["N", 0.5, 0.8333, 0.1169], ["N", 0.5, 0.3333, 0.1169], ["N", 0.6667, 0.6667, 0.1169], ["N", 0.8333, 1.0, 0.1169], ["N", 0.6667, 0.1667, 0.1169], ["N", 0.8333, 0.5, 0.1169], ["N", 0.0, 0.8333, 0.1169], ["N", 1.0, 0.3333, 0.1169], ["Ga", 0.1667, 0.6667, 0.1561], ["Ga", 0.3333, 1.0, 0.1561], ["Ga", 0.1667, 0.1667, 0.1561], ["Ga", 0.3333, 0.5, 0.1561], ["Ga", 0.5, 0.8333, 0.1561], ["Ga", 0.5, 0.3333, 0.1561], ["Ga", 0.6667, 0.6667, 0.1561], ["Ga", 0.8333, 1.0, 0.1561], ["Ga", 0.6667, 0.1667, 0.1561], ["Ga", 0.8333, 0.5, 0.1561], ["Ga", 0.0, 0.8333, 0.1561], ["Ga", 1.0, 0.3333, 0.1561], ["N", 0.0, 0.5, 0.1689], ["N", 0.1667, 0.8333, 0.1689], ["N", 0.0, 0.0, 0.1689], ["N", 0.1667, 0.3333, 0.1689], ["N", 0.3333, 0.6667, 0.1689], ["N", 0.3333, 0.1667, 0.1689], ["N", 0.5, 0.5, 0.1689], ["N", 0.6667, 0.8333, 0.1689], ["N", 0.5, 0.0, 0.1689], ["N", 0.6667, 0.3333, 0.1689], ["N", 0.8333, 0.6667, 0.1689], ["N", 0.8333, 0.1667, 0.1689], ["Ga", 0.0, 0.5, 0.2081], ["Ga", 0.1667, 0.8333, 0.2081], ["Ga", 0.0, 0.0, 0.2081], ["Ga", 0.1667, 0.3333, 0.2081], ["Ga", 0.3333, 0.6667, 0.2081], ["Ga", 0.3333, 0.1667, 0.2081], ["Ga", 0.5, 0.5, 0.2081], ["Ga", 0.6667, 0.8333, 0.2081], ["Ga", 0.5, 0.0, 0.2081], ["Ga", 0.6667, 0.3333, 0.2081], ["Ga", 0.8333, 0.6667, 0.2081], ["Ga", 0.8333, 0.1667, 0.2081], ["N", 0.1667, 0.6667, 0.2209], ["N", 0.3333, 1.0, 0.2209], ["N", 0.1667, 0.1667, 0.2209], ["N", 0.3333, 0.5, 0.2209], ["N", 0.5, 0.8333, 0.2209], ["N", 0.5, 0.3333, 0.2209], ["N", 0.6667, 0.6667, 0.2209], ["N", 0.8333, 1.0, 0.2209], ["N", 0.6667, 0.1667, 0.2209], ["N", 0.8333, 0.5, 0.2209], ["N", 0.0, 0.8333, 0.2209], ["N", 1.0, 0.3333, 0.2209], ["H", 0.3333, 1.0, 0.2413], ["H", 0.1667, 0.1667, 0.2413], ["H", 0.3333, 0.5, 0.2413], ["H", 0.5, 0.8333, 0.2413], ["H", 0.6667, 0.6667, 0.2413], ["H", 0.6667, 0.1667, 0.2413], ["H", 0.8333, 0.5, 0.2413], ["H", 0.0, 0.8333, 0.2413], ["H", 1.0, 0.3333, 0.2413], ["O", 0.3138, 0.6822, 0.5978], ["P", 0.7012, 0.857, 0.6281], ["O", 0.2857, 0.0941, 0.7695], ["O", 0.6954, 0.0068, 0.9219], ["O", 0.7907, 0.3973, 0.6639], ["O", 0.6363, 0.8413, 0.8639], ["O", 0.4615, 0.5522, 0.9659], ["O", 0.0496, 0.5396, 0.6], ["O", 0.228, 0.8297, 0.7561], ["O", 0.8015, 0.1721, 0.5982], ["O", 0.4381, 0.8135, 0.774], ["O", 0.9567, 0.6943, 0.9242], ["O", 0.147, 0.1255, 0.7346], ["P", 0.0757, 0.1239, 0.7073], ["O", 0.1257, 0.02, 0.6353], ["P", 0.9558, 0.9829, 0.823], ["O", 0.4736, 0.0217, 0.8013], ["O", 0.3036, 0.279, 0.6362], ["P", 0.3399, 0.8017, 0.7504], ["O", 0.7998, 0.6479, 0.5998], ["O", 0.1524, 0.1315, 0.9219], ["O", 0.7933, 0.6217, 0.6739], ["O", 0.5109, 0.3414, 0.7878], ["O", 0.6456, 0.3484, 0.9638], ["P", 0.201, 0.334, 0.6268], ["P", 0.4314, 0.8712, 0.8048], ["P", 0.6681, 0.173, 0.6077], ["O", 0.7058, 0.7066, 0.7892], ["O", 0.0486, 0.197, 0.6327], ["O", 0.9543, 0.4307, 0.9644], ["O", 0.9387, 0.1078, 0.7106], ["P", 0.652, 0.3375, 0.9332], ["P", 0.7452, 0.2289, 0.6665], ["O", 0.872, 0.6677, 0.7721], ["P", 0.1698, 0.1649, 0.8399], ["O", 0.0821, 0.7393, 0.968], ["O", 0.3744, 0.106, 0.6501], ["P", 0.9418, 0.7282, 0.6928], ["O", 0.4435, 0.884, 0.7246], ["P", 0.1812, 0.6757, 0.6097], ["O", 0.2951, 0.6573, 0.7334], ["P", 0.7951, 0.6525, 0.9324], ["O", 0.5316, 0.2366, 0.9186], ["P", 0.2912, 0.1324, 0.6307], ["O", 0.1797, 0.2741, 0.8572], ["O", 0.2111, 0.3308, 0.5961], ["O", 0.5552, 0.02, 0.9626], ["P", 0.3012, 0.1511, 0.7422], ["O", 0.4427, 0.7624, 0.9194], ["P", 0.7387, 0.6743, 0.7586], ["O", 0.3981, 0.3166, 0.7421], ["P", 0.3395, 0.4448, 0.9469], ["O", 0.3504, 0.0977, 0.7196], ["O", 0.8677, 0.2152, 0.664], ["P", 0.8417, 0.7073, 0.8012], ["O", 0.5674, 0.3824, 0.682], ["O", 0.6565, 0.4751, 0.6361], ["O", 0.5374, 0.0406, 0.5974], ["O", 0.3377, 0.7408, 0.9662], ["Mg", 0.4047, 0.1506, 0.8012], ["O", 0.259, 0.5305, 0.9381], ["O", 0.7148, 0.4972, 0.923], ["O", 0.6715, 0.3056, 0.5965], ["P", 0.4763, 0.4199, 0.7677], ["P", 0.6788, 0.0101, 0.951], ["O", 0.6304, 0.1649, 0.6864], ["P", 0.1674, 0.0608, 0.9447], ["O", 0.7682, 0.7783, 0.7382], ["O", 0.694, 0.8958, 0.9654], ["O", 0.9577, 0.8737, 0.8035], ["O", 0.0796, 0.5088, 0.6786], ["O", 0.7845, 0.316, 0.9275], ["P", 0.3836, 0.742, 0.7075], ["O", 0.7057, 0.8587, 0.5975], ["O", 0.8039, 0.9406, 0.8259], ["O", 0.4079, 0.4994, 0.7746], ["O", 0.2781, 0.7608, 0.6871], ["P", 0.6675, 0.942, 0.8409], ["O", 0.9964, 0.0269, 0.5955], ["O", 0.7951, 0.6611, 0.9628], ["O", 0.936, 0.6464, 0.716], ["O", 0.1692, 0.8015, 0.5988], ["O", 0.0587, 0.1323, 0.8128], ["Mg", 0.6337, 0.8263, 0.9016], ["O", 0.563, 0.8633, 0.8169], ["O", 0.75, 0.7384, 0.9177], ["O", 0.9604, 0.8685, 0.6898], ["P", 0.6658, 0.5861, 0.6165], ["O", 0.701, 0.0849, 0.8459], ["P", 0.9067, 0.3153, 0.943], ["O", 0.2275, 0.4607, 0.6398], ["O", 0.0533, 0.7275, 0.6701], ["O", 0.1723, 0.1663, 0.6845], ["O", 0.535, 0.5201, 0.5991], ["O", 0.1884, 0.7045, 0.9258], ["P", 0.7001, 0.4675, 0.6677], ["O", 0.2258, 0.3349, 0.966], ["O", 0.0056, 0.2999, 0.9268], ["O", 0.1803, 0.9236, 0.9321], ["P", 0.1019, 0.7684, 0.9382], ["O", 0.302, 0.7739, 0.8186], ["O", 0.6255, 0.5211, 0.7519], ["P", 0.0061, 0.0451, 0.6252], ["O", 0.2865, 0.1465, 0.8303], ["O", 0.6551, 0.178, 0.6377], ["Mg", 0.4586, 0.1735, 0.6881], ["O", 0.3906, 0.4024, 0.9242], ["O", 0.8668, 0.9412, 0.6381], ["P", 0.1421, 0.6539, 0.6714], ["O", 0.0371, 0.9995, 0.8494], ["O", 0.0376, 0.9853, 0.964], ["O", 0.471, 0.6997, 0.6936], ["O", 0.8155, 0.1635, 0.9627], ["O", 0.3178, 0.1265, 0.6007], ["O", 0.2999, 0.1241, 0.9627], ["O", 0.6655, 0.7005, 0.635], ["P", 0.3202, 0.6906, 0.937], ["O", 0.6189, 0.9038, 0.6423], ["O", 0.2003, 0.6908, 0.6399], ["O", 0.8341, 0.6324, 0.8253]]}, "definitions": "The barrier for holes is the channel's valence edge less the insulator's, and that for electrons is the insulator's conduction edge less the channel's. By our own rule, the glass's valence edge passes over one filled level for every 20 anions, which in oxides usually puts it 0.2 to 0.7 eV under the highest, and with nitrogen can put it further. Its conduction edge passes over up to as many empty levels that are spread over fewer than ten atoms.", "notes_on_the_results": {"why_null": "Most of this design's stacks have no gap, so charge can cross their interfaces and pin the line-up. The mean barriers are left null, as are those of each stack with no gap."}, "run_times": ["r²SCAN and HSE06 on the channel's crystal (4 atoms): 11 s on 16 vCPUs (Intel Xeon).", "melt, quench and vibrations of the glass with PET-MAD, 6 runs (111 atoms): 1,354 to 2,381 s each on 4 vCPUs (AMD EPYC, Intel Xeon).", "r²SCAN relaxation of the glass in the DFT code, 6 runs (111 atoms): 363 to 863 s each on 16 vCPUs (AMD EPYC, Intel Xeon).", "levels of the glass in the DFT code, once with HSE06 and twice with dielectric-dependent PBE0, 6 runs (111 atoms): 276 to 502 s each on 16 vCPUs (AMD EPYC, Intel Xeon).", "melt and quench of the insulator on the channel with PET-MAD, 10 runs (288 atoms): 919 to 1,738 s each on 16 vCPUs (AMD EPYC, Intel Xeon).", "r²SCAN relaxation of the stack in the DFT code, 10 runs (378 atoms): 528 to 1,301 s each on 16 vCPUs (AMD EPYC, Intel Xeon)."]}